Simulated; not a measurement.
{"formula": "V4O3F9", "space_group": "C2", "property": "relaxed structure and formation energy", "method": {"name": "r²SCAN+U (U = 1 eV on V)", "program": "dft", "known_error": "On oxides and halides with a U in our tests, it missed measured formation enthalpies by 0.03 eV per atom and volumes by 1% on average. Its competing phases and elements may have used one too. Put on one zero, their energies agreed within 0.13 meV per atom in nine of ten, but about one magnetic run in fifty ended in another state."}, "notes": ["The hull is built from a list of measured and predicted phases of these elements, in the same method. Most of those were relaxed by a learned potential and then loosely by DFT, which in a few left the potential's cell as it was.", "The energies of the metals with a U, and of O₂, F₂ and Cl₂, each have a shift that is fitted to measured formation enthalpies.", "In our tests on fluorides of Cr and Co, the method favoured the metal's higher valence by about 0.2 eV per metal atom, which bears on the energy above the hull.", "A label such as V1 counts that element's sites, in the structure's order.", "The formation energy is relative to V's fitted energy, O₂'s fitted energy and F₂'s fitted energy.", "The relaxed crystal is itself among the listed phases, one from the Materials Project.", "Its gap is called direct or indirect in the zone of the magnetic cell, which is twice as large as the crystal's primitive cell and folds its bands.", "In our tests on five chlorides and bromides, the gap in r²SCAN with a U was up to 1.5 eV too narrow. We have tested no fluoride, whose gap may be several eV too narrow.", "r²SCAN+U can choose the wrong magnetic order, or give one to a crystal that really has none.", "A U can give moments to a compound with one d electron that really has none, as it does the metal SrVO₃, and VO₂, whose ions really pair."], "caution": "Some of these results are doubtful; see the notes after them.", "structure": {"cell": {"a": 9.252, "b": 5.111, "c": 8.854, "beta": 108.22}, "sites": [["V", "4c", 0.1126, 0, 0.879], ["V", "4c", 0.1191, 0.4568, 0.3708], ["O", "2a", 0, 0.0741, 0], ["O", "4c", 0.0108, 0.2037, 0.2959], ["F", "2b", 0, 0.5856, 0.5], ["F", "4c", 0.0035, 0.6882, 0.201], ["F", "4c", 0.2388, 0.8999, 0.7473], ["F", "4c", 0.2434, 0.7855, 0.4485], ["F", "4c", 0.2465, 0.2929, 0.9499]], "relaxed_in": "r²SCAN+U (U = 1 eV on V)", "before_relaxation": {"source": "a calculated one from the Materials Project", "space_group": "C2", "cell": {"a": 9.246, "b": 5.094, "c": 8.823, "beta": 108.37}, "sites": [["V", "4c", 0.1117, 0, 0.877], ["V", "4c", 0.1195, 0.4565, 0.3711], ["O", "2a", 0, 0.073, 0], ["O", "4c", 0.008, 0.198, 0.2942], ["F", "2b", 0, 0.586, 0.5], ["F", "4c", 0.0014, 0.6835, 0.1985], ["F", "4c", 0.2402, 0.8925, 0.7486], ["F", "4c", 0.2435, 0.7826, 0.4462], ["F", "4c", 0.2474, 0.2906, 0.9498]]}}, "values": {"formation_energy_eV_per_atom": -2.955, "energy_above_hull_meV_per_atom": 5, "band_gap_eV": 0.92, "gap_is_direct": false, "least_direct_gap_eV": 0.98, "density_g_per_cm3": 3.53, "volume_Å3_per_atom": 12.43, "magnetic_order": "antiferromagnetic", "kind_of_order_is_decided_in_this_method": true, "net_moment_μB_per_formula_unit": 0.0, "dimensions_of_bonding": 3, "is_polar": true, "nearest_neighbours_Å": {"V–O": 1.64, "V–F": 1.92}, "neighbours": {"V1": "2 O at 1.75 and 1.92 Å and 4 F at 1.92 to 1.97 Å [VO₂F₄ octahedron, angles 86 to 94°]", "V2": "1 O at 1.64 Å and 5 F at 1.92 to 2.03 Å [VOF₅ octahedron, uneven bonds, angles 83 to 98°]", "O1": "2 V at 1.75 Å (155° apart)", "O2": "2 V at 1.64 and 1.92 Å (152° apart)", "F1, F2, F3, F4 and F5": "2 V at 1.92 to 2.03 Å (140 to 156° apart)"}, "shortest_distances_of_other_pairs_Å": {"V–V": 3.42}, "lowest_mixture_of_other_formulas": [{"formula": "VOF2", "space_group": "Cc", "share_of_atoms": 0.5, "formation_energy_eV_per_atom": -2.88, "structure_is_from": "our own calculations"}, {"formula": "V2OF5", "space_group": "C2", "share_of_atoms": 0.5, "formation_energy_eV_per_atom": -3.04, "structure_is_from": "the Materials Project"}], "energy_above_that_mixture_meV_per_atom": 5}, "notes_on_the_results": {"notes": ["DFT reaches this structure both by itself and after a learned potential has taken the relaxation's first steps. No distortion of lower symmetry was looked for, except any that an order of spins or orbitals brings, so the crystal may be unstable against one.", "Through its 2 O and 4 F, V1 shares corners with 6 V (V–O/F–V 151 to 156°). Through its 1 O and 5 F, V2 shares corners with 6 V (V–O/F–V 140 to 156°).", "Another structure of this formula, one from the Materials Project in space group P1, lies 5 meV per atom below the crystal, which counts as a tie, and has nearly the same volume.", "Occupations of the d shells' natural orbitals, out of 1 for each spin, with U = 1 eV on V: V1, majority 0.94, 0.66, 0.28, 0.21, 0.19 and minority 0.25, 0.20, 0.14, 0.12, 0.08; V2, majority 0.98, 0.36, 0.33, 0.28, 0.20 and minority 0.28, 0.19, 0.18 × 2, 0.08.", "The electrons with a U may settle in several states, and this is the lowest that a search found in this cell."]}, "run_times": {"relaxation_and_ground_state": ["The learned potential PET-OMat, first guess at the structure, which DFT may not use (16 atoms): 8 s on 4 vCPUs (AMD EPYC).", "r²SCAN+U single point, 10 runs: from 18 s (16 atoms, 64 k-points, light settings) to 40 s (16 atoms, 64 k-points, spin-polarised, light settings) on 4 vCPUs (AMD EPYC), summing to 4.9 min.", "r²SCAN+U single point, 24 runs (spin-polarised): from 12 s (16 atoms, 64 k-points, light settings) to 52 s (16 atoms, 224 k-points) on 16 vCPUs (AMD EPYC), summing to 11 min.", "r²SCAN+U search for the lowest filling of the orbitals, 3 runs (spin-polarised, light settings): from 27 s (32 atoms, 9 k-points) to 70 s (16 atoms, 15 k-points) on 4 vCPUs (AMD EPYC), summing to 2.6 min.", "r²SCAN+U relaxation, 6 runs (spin-polarised): from 26 s (16 atoms, 64 k-points, 5 steps) to 97 s (32 atoms, 54 k-points, 7 steps) on 16 vCPUs (AMD EPYC), summing to 5.5 min.", "r²SCAN+U single point, 4 runs (32 atoms, spin-polarised, light settings): from 27 s (32 k-points) to 38 s (36 k-points) on 16 vCPUs (AMD EPYC), summing to 2.2 min.", "r²SCAN+U single point with band energies, 2 runs (32 atoms, 108 k-points, spin-polarised): 62 s (bands at 44 k-points) and 96 s (bands at 104 k-points) on 16 vCPUs (AMD EPYC).", "Together these used 6.3 vCPU-hours."]}}